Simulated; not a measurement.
{"formula": "ScPd4Sb", "space_group": "C2/m", "property": "optical response and colour of a metal", "method": {"name": "r²SCAN", "program": "dft", "known_error": "In our tests on 21 metals, its reflectance near 633 nm missed the measured one by 4 percentage points in the median, but by 19 to 28 in copper, TiN and AuAl₂, and in an earlier test by 38 in VN."}, "notes": ["The spectrum is that of independent particles, without local fields or spin–orbit coupling. The free electrons' damping isn't calculated, but taken as 0.1 eV. The transitions between bands are smeared by 0.1 eV, and their lifetimes, which would smooth peaks and dips, are left out.", "A reflectance is a flat surface's at normal incidence, and the colour is that of its mirror reflection in daylight. They and ε are means over polarisations. The film is free-standing and has that mean ε, and the sunlight is AM1.5G. The sphere is far smaller than the wavelength, and a value for a range is a mean over photon energy.", "The lowest plasmon is taken as the first energy at which ε₁ rises through zero with an ε₂ under 2, or under 5 if that zero is sharp. The strongest peak of energy loss can lie far higher. Over 8 eV ε₁ often grazes zero, so the plasmon can be many eV wide, and another zero could have counted. Its energy hasn't been tested against measurement."], "structure": {"cell": {"a": 4.755, "b": 8.845, "c": 4.779, "beta": 99.11}, "sites": [["Sc", "2a", 0, 0, 0], ["Pd", "4g", 0, 0.3378, 0], ["Pd", "4h", 0, 0.1633, 0.5], ["Sb", "2d", 0, 0.5, 0.5]], "relaxed_in": "r²SCAN", "starting_structure": "a calculated one from the Alexandria database"}, "values": {"unscreened_plasma_energy_of_free_electrons_eV": 4.72, "least_unscreened_plasma_energy_over_polarisations_eV": 4.06, "polarisation_of_plasmon_and_onset": "in the direction in which the crystal conducts best", "lowest_plasmon_eV": 11.67, "interband_onset_eV": null, "reflectance_percent": {"450 nm": 47, "550 nm": 46, "633 nm": 48, "650 nm": 48}, "permittivity_at_633_nm": {"ε1": 2.5, "ε2": 16}, "interband_ε2": {"0.5 eV": 44, "0.75 eV": 26, "1 eV": 21, "1.25 eV": 20, "1.5 eV": 18, "2 eV": 16, "3 eV": 14, "5 eV": 6.9}, "colour_CIELAB": {"L*": 74, "a*": 1, "b*": 0, "C*": 1}, "sunlight_absorbed_by_an_opaque_piece_percent": 46, "daylight_through_a_10_nm_film_percent": 29, "width_of_hyperbolic_range_eV": 0.0, "absorption_of_a_small_sphere_in_water_um2_per_um3": {"400 to 700 nm": 15, "700 to 1350 nm": 6.9}, "mean_interband_ε2_from_800_to_2500_nm": 24}, "ground_state": {"method": "r²SCAN", "program": "dft", "energy_above_hull_meV_per_atom": 71, "magnetic_order": "none"}, "notes_on_the_results": {"notes": ["The free electrons' plasma energy is 4.72 eV (5.7 at 17° from c, 4.3 at 27° from a and 4.1 along b). The plasmon is given for light polarised in the direction in which the crystal conducts best. That polarisation's ε₁ first rises through zero at 1.39 eV, but with an ε₂ of 14 that is too damped to count as a plasmon. The lowest zero that is sharp, or has little loss, is the plasmon at 11.67 eV.", "For light polarised in the direction in which the crystal conducts best, the ε₂ of the transitions between bands is already over 1 at 0.3 eV, the lowest energy that is looked at, so no onset is given. A clear window, in which it stays under 1 just above the plasmon, is looked for only where the plasmon lies under 5 eV.", "At 633 nm, depending on the polarisation, the reflectance runs from 46 to 51%, a contrast of 5 points.", "The absorption of a small sphere of it in water has no strong, clear peak between 0.5 and 5 eV, but rises to 73 μm² per μm³ by 5 eV. The sphere's plasmon needs ε₁ near −3.5 and a small ε₂.", "From 0.94 eV to 1.96 eV, ε₁ is negative for one polarisation and positive for another, and that is the widest of several such stretches. But to count as hyperbolic it has to be larger in size than ε₂ in both, and no such range is 0.05 eV wide. Within that stretch it comes nearest at 1.50 eV, where ε is −4.1 + 19i at 42° from a and 3.4 + 15i at 33° from c."]}, "run_times": {"this_property": ["r²SCAN single point with independent-particle optics (6 atoms, 672 k-points, 336-point k-mesh for the optics, 106 bands, k·p interpolation between the k-points): 2.1 min on 4 vCPUs (Intel Xeon)."]}}